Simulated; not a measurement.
{"formula": "Cu2HgSiSe3S", "space_group": "Cm", "property": "point defect", "of": {"defect": "Mg on Cu's site"}, "method": {"name": "HSE06 supercell at one k-point, with the atoms held where r²SCAN left them after a search in PBEsol, and corrected for its size", "program": "VASP 6.6.1, with our DFT code for the band gap and the permittivities, and pydefect 0.10.1 for the correction", "known_error": "Twenty donors' levels were 0.13 eV from measured ones on average, but the eight deeper than 0.1 eV were 0.3 off and the worst 1.2."}, "notes": ["Only the nearest neighbours are listed, so longer bonds may be left out.", "A shallow level's depth isn't the hybrid's own, since the model takes its mass and permittivity from the study in r²SCAN.", "The remaining notes are on the crystal's structure and ground state.", "r²SCAN puts Cu's and Ag's filled d levels too high, so such a compound's gap is typically 0.6 to 1.1 eV too narrow, and can close."], "caution": "Some of these results are doubtful; see the notes after them.", "structure": {"cell": {"a": 8.026, "b": 8.051, "c": 6.669, "beta": 126.51}, "sites": [["Cu", "4b", 0, 0.2351, 0], ["Hg", "2a", 0.501, 0, 0.4883], ["Si", "2a", 1.0006, 0, 0.4774], ["Se", "2a", 0.6435, 0, 0.2122], ["Se", "4b", 0.1289, 0.2204, 0.7511], ["S", "2a", 0.0912, 0, 0.2314]], "relaxed_in": "r²SCAN", "starting_structure": "a calculated one from the Open Quantum Materials Database"}, "values": {"host_band_gap_eV": 1.08, "stable_charges": [1, 0], "transition_levels": [{"charges": "+1/0", "above_valence_band_eV": 1.08, "below_conduction_band_eV": 0.0, "kind": "shallow donor"}]}, "ground_state": {"method": "r²SCAN", "program": "our DFT code", "energy_above_hull_meV_per_atom": 11, "magnetic_order": "none"}, "notes_on_the_results": {"notes": ["Charges from +1 to −1 were calculated, in a supercell of 48 atoms whose images lie 10.5 Å apart. There, at one mean-value k-point, away from Γ, VASP relaxed eleven defect structures with PBEsol, and then, with r²SCAN, the best at each charge that the defect held. A relaxation stops, often at its first step in the second functional, once it is predicted to gain under 4 meV more in the first or 8 meV in the second, and that gain is counted. One that runs out of steps may have up to 50 meV left. The size correction (after Kumagai and Oba) uses a static permittivity of 11.7 to 16.2 by axis, from our DFT code's perturbation theory with r²SCAN. That functional gives this crystal a direct gap of only 0.37 eV, so the permittivity is a rough one, from a coarse k-mesh that avoids the points of high symmetry.", "VASP then ran HSE06 on two of the defect's structures and on the perfect cell, with the atoms held. Those are the states that were stable in r²SCAN or might become so, and the hybrid hasn't tested any other charge. The valence-band top is the perfect cell's highest level, moved by r²SCAN's step from its k-point to the true top, and the gap of 1.1 eV is HSE06's by our DFT code. These values leave out spin–orbit coupling, which narrows the ground state's gap by 0.02 eV.", "As the Fermi level rises through the gap, the defect's charge goes from +1 to 0. (+1/0) is shallow: no deeper state of its electron was found, and a hydrogen-like model with a calculated band mass of 0.13 free-electron masses binds it by under 0.01 eV. No negative state was found to be stable in the gap.", "Counting from the valence-band top, the study from r²SCAN's energies, in the same gap, has (+1/0) shallow, under 0.01 eV from the conduction-band bottom by a hydrogen-like model.", "At a charge of +1, it has 1 S at 2.44 Å and 3 Se at 2.53 Å, where Cu had 1 S at 2.27 Å and 3 Se at 2.43 Å.", "In HSE06 some of the charge is in a band at a charge of 0, so that state is left out.", "At a charge of −1 the extra electrons spread widely from each of the search's usual starting structures that settled in PBEsol, whose conduction band lies too low. So four distorted starting structures were relaxed again at a k-point where that band lies 0.50 eV higher. The lowest structure that kept those electrons localised was relaxed in r²SCAN at the usual k-point, and kept them there too.", "These further numbers aren't settled. A state at a charge of 0 isn't counted, since some of the charge is in a band. If it is counted, then by HSE06's own states, at +1 and 0, (+1/0) lies 0.60 eV inside the conduction band. The energy of so spread an electron depends on the cell. At its one k-point, the perfect crystal's lowest empty level lies 0.90 eV above the conduction-band bottom, and the electron gains up to 0.13 eV by exchange with itself."]}, "run_times": {"this_property": ["Our DFT code, r²SCAN single point (8 atoms, 60 k-points): 10 s on 4 vCPUs (AMD EPYC).", "Our DFT code, HSE06 single point with band energies (8 atoms, 100 k-points, bands at 3 k-points): 93 s on 16 vCPUs (AMD EPYC).", "Our DFT code, r²SCAN single point with band energies (8 atoms, 5×5×5 k-mesh, bands at 4 k-points): 16 s on 4 vCPUs (AMD EPYC).", "Our DFT code, r²SCAN DFPT permittivity and Born charges with their ground state (8 atoms, 60 k-points): 2.7 min on 16 vCPUs (AMD EPYC).", "Our DFT code, r²SCAN DFPT Γ-point phonons with their ground state (8 atoms, 60 k-points): 16 min on 16 vCPUs (AMD EPYC).", "pydefect, finite-size charge corrections, 12 runs: 2 to 3 s each on 4 vCPUs, summing to 26 s.", "Its runs, timed or not, include those on the perfect crystal, and the semilocal search for the defect's structures."]}}